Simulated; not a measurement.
{"formula": "La2S3", "space_group": "Pnma", "property": "point defect", "of": {"defect": "Ca on La's site", "site": ["La", "4c", 0.145, 0.25, 0.2045]}, "method": {"name": "HSE06 supercell at one k-point, with the atoms held where r²SCAN+rVV10 left them after a search in PBEsol, and corrected for its size", "program": "VASP 6.6.1, with our DFT code for the band gap and the permittivities, and pydefect 0.10.1 for the correction"}, "notes": ["This Ca has no valence electron left to give once the defect's charge is −1, so at +1 the further holes are on the host's atoms. Only the nearest neighbours are listed, so longer bonds may be left out.", "The remaining notes are on the crystal's structure and ground state.", "The gap in r²SCAN+rVV10 is typically 20 to 30% too narrow, by our tests."], "caution": "Some of these results are doubtful; see the notes after them.", "values": {"host_band_gap_eV": 1.73, "stable_charges": [1, -1], "transition_levels": [{"charges": "+1/-1", "above_valence_band_eV": 0.5, "below_conduction_band_eV": 1.23}]}, "structure": {"cell": {"a": 7.587, "b": 4.15, "c": 15.844}, "sites": [["La", "4c", 0.145, 0.25, 0.2045], ["La", "4c", 0.2645, 0.25, 0.9558], ["S", "4c", 0.0103, 0.25, 0.3903], ["S", "4c", 0.1462, 0.25, 0.7802], ["S", "4c", 0.3714, 0.25, 0.567]], "relaxed_in": "r²SCAN+rVV10", "starting_structure": "a measured one from the Crystallography Open Database"}, "ground_state": {"method": "r²SCAN+rVV10", "program": "our DFT code", "energy_above_hull_meV_per_atom": 0, "magnetic_order": "none"}, "notes_on_the_results": {"notes": ["Charges from +1 to −1 were calculated, in a supercell of 80 atoms whose images lie 11.2 Å apart. There, at one mean-value k-point, away from Γ, VASP relaxed ten defect structures with PBEsol, and then, with r²SCAN+rVV10, the best at each charge that the defect held. A relaxation stops, often at its first step in the second functional, once it is predicted to gain under 4 meV more in the first or 8 meV in the second, and that gain is counted. One that runs out of steps may have up to 50 meV left. The size correction (after Kumagai and Oba) uses a static permittivity of 18 to 20 by axis. Of two sites it is on the one that is lowest at a charge of −1, by 0.06 eV in PBEsol. Its other charges were started only there, and on another site its levels may differ.", "VASP then ran HSE06 on three of the defect's structures and on the perfect cell, with the atoms held. Those are the states that were stable in r²SCAN or might become so, and the hybrid hasn't tested any other charge. The valence-band top is the perfect cell's highest level, moved by r²SCAN's step from its k-point to the true top, and the gap of 1.7 eV is HSE06's by our DFT code.", "As the Fermi level rises through the gap, the defect's charge goes from +1 to −1. (+1/−1) lies 0.50 eV above the valence-band top and 1.23 eV below the conduction-band bottom. It takes more than one electron at once (negative U), and there the charge 0 lies 0.33 eV higher.", "Counting from the valence-band top, the study from r²SCAN+rVV10's energies, in the same gap, has (+1/−1) at 0.37 eV.", "At a charge of −1, it has 8 S at 2.84 to 3.20 Å, where La had 8 S at 2.87 to 3.15 Å. At a charge of +1, it has 8 S at 2.81 to 3.29 Å, where La had 8 S at 2.87 to 3.15 Å, and two S have formed a bond of 2.11 Å.", "Much of the conduction-band bottom lies on La, whose 4f levels r²SCAN+rVV10 misplaces, so the defect's levels are less sure than usual.", "The remaining notes are on the crystal's structure and ground state.", "Learned potentials relaxed some other structures of this formula and put them higher, and DFT didn't calculate them, so one may still be lower."], "on_the_method": {"known_error": "Only two deep acceptors' levels were checked, which were 0.06 and 0.13 eV deeper than measured."}}, "run_times": {"this_property": ["Our DFT code, r²SCAN single point, 2 runs (20 atoms): 29 s (24 k-points) and 52 s (80 k-points) on 4 vCPUs (AMD EPYC).", "Our DFT code, r²SCAN single point with band energies (20 atoms, 24 k-points, bands at 44 k-points): 15 s on 16 vCPUs (AMD EPYC).", "Our DFT code, r²SCAN single point with band energies (20 atoms, 24 k-points, bands at 4 k-points): 21 s on 4 vCPUs (AMD EPYC).", "Our DFT code, HSE06 single point with band energies (20 atoms, 30 k-points, bands at 1 k-point): 2.1 min on 32 vCPUs (AMD EPYC).", "Our DFT code, r²SCAN single point with band energies (20 atoms, 40 k-points, bands at 4 k-points): 22 s on 4 vCPUs (AMD EPYC).", "Our DFT code, r²SCAN DFPT Γ-point phonons, permittivity and Born charges with their ground state (20 atoms, 40 k-points, further k-points of its own for the field's response): 1.7 min on 16 vCPUs (AMD EPYC).", "pydefect, finite-size charge corrections, 21 runs: 2 to 7 s each on 4 vCPUs, summing to 70 s.", "Its runs, timed or not, include those on the perfect crystal, and the semilocal search for the defect's structures."]}}